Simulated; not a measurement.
{"formula": "BaLa3In2", "space_group": "Pm", "property": "relaxed structure and formation energy", "method": {"name": "r²SCAN", "program": "dft", "known_error": "On alloys and other crystals with few anions or none in our tests, it missed measured formation enthalpies by 0.05 eV per atom and volumes by 1.5% on average. Its competing phases and elements may have used any of our builds. Put on one zero, their energies agreed within 0.13 meV per atom in nine of ten, but about one magnetic run in fifty ended in another state."}, "notes": ["A learned potential took the relaxation's first steps, and DFT finished it. No distortion of lower symmetry was looked for, except any that an order of spins or orbitals brings, so the crystal may be unstable against one.", "The hull is built from a list of measured and predicted phases of these elements, in the same method. Most of those were relaxed by a learned potential and then loosely by DFT, which in a few left the potential's cell as it was.", "The states at the Fermi level are averaged over about 0.1 eV.", "A label such as Ba1 counts that element's sites, in the structure's order.", "The crystal's relaxation began in space group Pmc2_1 with 12 atoms in the primitive cell, and didn't keep that symmetry.", "The formation energy is relative to bcc Ba, double hcp La and tetragonal In.", "Our list of phases has no other structure of this formula, so none was compared."], "caution": "Some of these results are doubtful; see the notes after them.", "values": {"formation_energy_eV_per_atom": -0.454, "energy_above_hull_meV_per_atom": 33, "cohesive_energy_eV_per_atom": 3.56, "band_gap_eV": 0.0, "states_at_fermi_level_per_eV_per_atom": 0.58, "unenhanced_sommerfeld_coefficient_mJ_per_K2_per_mol_of_atoms": 1.36, "density_g_per_cm3": 6.2, "volume_Å3_per_atom": 34.99, "magnetic_order": "ferromagnetic", "kind_of_order_is_decided_in_this_method": false, "net_moment_μB_per_formula_unit": 0.97, "dimensions_of_bonding": 3, "is_polar": true, "nearest_neighbours_Å": {"La–In": 3.21, "La–La": 3.42, "Ba–In": 3.58}, "neighbours": {"Ba1 and Ba2": "6 In at 3.58 to 4.21 Å, 6 La at 3.63 to 4.10 Å and 2 Ba at 3.70 to 3.74 Å", "La1 and La2": "5 In at 3.21 to 3.84 Å, 2 Ba (1 at 3.63 and 1 at 4.09 to 4.10 Å) and 4 La at 3.75 to 3.84 Å", "La3": "5 In at 3.30 to 3.85 Å, 2 La at 3.72 and 3.94 Å and 4 Ba (2 at 3.79 and 2 at 3.93 Å)", "La4 and La6": "8 La at 3.42 to 3.94 Å and 6 In at 3.59 to 4.04 Å", "La5": "5 In (4 at 3.36 to 3.43 and 1 at 3.90 Å), 2 La at 3.67 and 3.77 Å and 4 Ba (2 at 3.78 and 2 at 3.84 Å)", "In1": "9 La at 3.21 to 3.95 Å and 2 Ba at 3.60 and 4.21 Å", "In2": "9 La at 3.27 to 3.82 Å and 2 Ba at 3.58 and 4.20 Å", "In3": "7 La at 3.34 to 4.04 Å and 4 Ba (2 at 3.63 and 2 at 3.95 Å)", "In4": "7 La at 3.29 to 3.93 Å and 4 Ba (2 at 3.67 and 2 at 4.00 Å)"}, "lowest_mixture_of_other_formulas": [{"formula": "La5In3", "space_group": "I4/mcm", "share_of_atoms": 0.607, "formation_energy_eV_per_atom": -0.547, "structure_is_by_analogy": true}, {"formula": "Ba28In11", "space_group": "Imm2", "share_of_atoms": 0.232, "formation_energy_eV_per_atom": -0.395, "structure_is_by_analogy": true}, {"formula": "La3In", "space_group": "P6_3/mmc", "share_of_atoms": 0.161, "formation_energy_eV_per_atom": -0.392, "structure_is_by_analogy": true}], "energy_above_that_mixture_meV_per_atom": 33}, "structure": {"cell": {"a": 7.307, "b": 5.712, "c": 10.061, "beta": 90.64}, "sites": [["Ba", "1a", 0, 0, 0], ["Ba", "1a", 0.498, 0, 0.07], ["La", "1a", 0.232, 0, 0.3725], ["La", "1a", 0.721, 0, 0.6993], ["La", "1b", 0.2738, 0.5, 0.8543], ["La", "1b", 0.5167, 0.5, 0.5062], ["La", "1b", 0.7866, 0.5, 0.201], ["La", "1b", 0.9809, 0.5, 0.5493], ["In", "1a", 0.2462, 0, 0.6918], ["In", "1a", 0.755, 0, 0.3756], ["In", "1b", 0.2528, 0.5, 0.2019], ["In", "1b", 0.7475, 0.5, 0.8608]], "relaxed_in": "r²SCAN", "before_relaxation": {"source": "a calculated one from the Alexandria database", "space_group": "Pmc2_1", "cell": {"a": 5.678, "b": 10.126, "c": 7.292}, "sites": [["Ba", "2a", 0, 0.0382, 0], ["La", "2a", 0, 0.3366, 0.284], ["La", "2b", 0.5, 0.1745, 0.7123], ["La", "2b", 0.5, 0.4674, 0.9991], ["In", "2a", 0, 0.3447, 0.7587], ["In", "2b", 0.5, 0.1686, 0.2439]]}}, "notes_on_the_results": {"notes": ["The La₃In in the mixture lies 6 meV per atom below a measured form, which is in space group Pm-3m (COD 1538828).", "The magnetic order is undecided, since an order that lay near or below parallel spins in rougher runs has no final run on this structure. DFT often gives a metal weak moments that the real one lacks, so this one's may not be real."]}, "run_times": {"relaxation_and_ground_state": ["The learned potential PET-MAD, first guess at the structure, which DFT may not use (12 atoms): 9 s on 4 vCPUs (AMD EPYC).", "r²SCAN single point, 6 runs (12 atoms): from 24 s (90 k-points, light settings) to 2.0 min (90 k-points, spin-polarised, light settings) on 4 vCPUs (AMD EPYC), summing to 7.7 min.", "r²SCAN single point, 16 runs (spin-polarised): from 23 s (24 atoms, 45 k-points, light settings) to 1.8 min (24 atoms, 112 k-points) on 16 vCPUs (AMD EPYC), summing to 13 min.", "r²SCAN relaxation, 5 runs (spin-polarised): from 1.9 min (12 atoms, 96 k-points, 7 steps) to 7.2 min (24 atoms, 48 k-points, 9 steps) on 16 vCPUs (AMD EPYC), summing to 24 min.", "r²SCAN single point (12 atoms, 90 k-points, spin-polarised, light settings): 87 s on 16 vCPUs (AMD EPYC).", "r²SCAN single point with band energies (12 atoms, 224 k-points, bands at 180 k-points, spin-polarised): 2.1 min on 16 vCPUs (AMD EPYC).", "Together these used 11 vCPU-hours."]}}